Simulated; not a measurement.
{"formula": "Ca2Mg3Cu2Ga", "space_group": "Cm", "property": "relaxed structure and formation energy", "method": {"name": "r²SCAN", "program": "dft", "known_error": "On alloys and other crystals with few anions or none in our tests, it missed measured formation enthalpies by 0.05 eV per atom and volumes by 1.5% on average. Its competing phases and elements may have used any of our builds. Put on one zero, their energies agreed within 0.13 meV per atom in nine of ten, but about one magnetic run in fifty ended in another state."}, "notes": ["A learned potential took the relaxation's first steps, and DFT finished it. No distortion of lower symmetry was looked for, except any that an order of spins or orbitals brings, so the crystal may be unstable against one.", "The hull is built from a list of measured and predicted phases of these elements, in the same method. Most of those were relaxed by a learned potential and then loosely by DFT, which in a few left the potential's cell as it was.", "In our tests the cohesive energies of 22 transition metals missed by 0.4 eV per atom on average, and a compound carries its elements' errors in proportion.", "The states at the Fermi level are averaged over about 0.1 eV.", "A label such as Ca1 counts that element's sites, in the structure's order.", "The formation energy is relative to fcc Ca, hcp Mg, fcc Cu and α-Ga.", "Our list of phases has no other structure of this formula, so none was compared."], "structure": {"cell": {"a": 14.249, "b": 4.47, "c": 5.558, "beta": 99.08}, "sites": [["Ca", "2a", 0, 0, 0], ["Ca", "2a", 0.1739, 0, 0.6004], ["Mg", "2a", 0.2913, 0, 0.145], ["Mg", "2a", 0.5014, 0, 0.4633], ["Mg", "2a", 0.8531, 0, 0.4761], ["Cu", "2a", 0.3684, 0, 0.7505], ["Cu", "2a", 0.7946, 0, 0.9013], ["Ga", "2a", 0.6607, 0, 0.1383]], "relaxed_in": "r²SCAN", "before_relaxation": {"source": "a calculated one from the Open Quantum Materials Database", "space_group": "Cm", "cell": {"a": 14.404, "b": 4.548, "c": 5.454, "beta": 99.58}, "sites": [["Ca", "2a", 0, 0, 0], ["Ca", "2a", 0.1754, 0, 0.5981], ["Mg", "2a", 0.2972, 0, 0.1465], ["Mg", "2a", 0.5102, 0, 0.4765], ["Mg", "2a", 0.8574, 0, 0.4664], ["Cu", "2a", 0.3711, 0, 0.7368], ["Cu", "2a", 0.7953, 0, 0.8956], ["Ga", "2a", 0.6569, 0, 0.1193]]}}, "values": {"formation_energy_eV_per_atom": -0.147, "energy_above_hull_meV_per_atom": 85, "cohesive_energy_eV_per_atom": 2.64, "band_gap_eV": 0.0, "states_at_fermi_level_per_eV_per_atom": 0.34, "unenhanced_sommerfeld_coefficient_mJ_per_K2_per_mol_of_atoms": 0.8, "density_g_per_cm3": 3.32, "volume_Å3_per_atom": 21.85, "magnetic_order": "none", "dimensions_of_bonding": 3, "is_polar": true, "nearest_neighbours_Å": {"Cu–Ga": 2.48, "Mg–Cu": 2.6, "Ca–Cu": 2.77}, "neighbours": {"Ca1": "3 Cu (1 at 2.89 and 2 at 3.10 Å), 2 Ga at 3.20 Å, 6 Mg at 3.31 to 3.73 Å and 1 Ca at 3.58 Å", "Ca2": "3 Cu (1 at 2.77 and 2 at 3.14 Å), 6 Mg at 3.22 to 3.54 Å, 2 Ga at 3.39 Å and 1 Ca at 3.58 Å", "Mg1": "3 Cu (1 at 2.60 and 2 at 2.62 Å), 2 Ga at 2.91 Å, 3 Mg (2 at 2.94 and 1 at 3.23 Å) and 2 Ca at 3.22 and 3.25 Å", "Mg2": "1 Cu at 2.66 Å, 3 Mg (2 at 3.08 and 1 at 3.23 Å), 1 Ga at 3.12 Å and 6 Ca (2 at 3.32, 2 at 3.41 and 2 at 3.73 Å)", "Mg3": "4 Cu (1 at 2.63, 2 at 2.70 and 1 at 3.17 Å), 4 Mg (2 at 2.94 and 2 at 3.08 Å), 1 Ga at 3.07 Å and 4 Ca (1 at 3.31, 2 at 3.54 and 1 at 3.62 Å)", "Cu1": "4 Mg (1 at 2.60, 1 at 2.66 and 2 at 2.70 Å), 2 Cu at 2.66 Å and 3 Ca (1 at 2.77 and 2 at 3.10 Å)", "Cu2": "1 Ga at 2.48 Å, 4 Mg (2 at 2.62, 1 at 2.63 and 1 at 3.17 Å), 2 Cu at 2.66 Å and 3 Ca (1 at 2.89 and 2 at 3.14 Å)", "Ga": "1 Cu at 2.48 Å, 4 Mg (2 at 2.91, 1 at 3.07 and 1 at 3.12 Å) and 4 Ca (2 at 3.20 and 2 at 3.39 Å)"}, "lowest_mixture_of_other_formulas": [{"formula": "MgCu2", "space_group": "Fd-3m", "share_of_atoms": 0.375, "formation_energy_eV_per_atom": -0.126, "structure_is_from": "the Materials Project"}, {"formula": "CaMg2", "space_group": "P6_3/mmc", "share_of_atoms": 0.333, "formation_energy_eV_per_atom": -0.131, "structure_is_from": "the Materials Project"}, {"formula": "Ca8Ga7", "space_group": "P2_13", "share_of_atoms": 0.208, "formation_energy_eV_per_atom": -0.519, "structure_is_by_analogy": true}, {"formula": "CaMgGa", "space_group": "P-62m", "share_of_atoms": 0.083, "formation_energy_eV_per_atom": -0.395, "structure_is_from": "Alexandria"}], "energy_above_that_mixture_meV_per_atom": 85}, "notes_on_the_results": {"notes": ["No moments survive from a start with parallel spins."]}, "run_times": {"relaxation_and_ground_state": ["The learned potential PET-MAD, first guess at the structure, which DFT may not use (8 atoms): 13 s on 4 vCPUs (AMD EPYC).", "r²SCAN single point, 3 runs (8 atoms): from 9 s (192 k-points, light settings) to 26 s (64 k-points, spin-polarised) on 4 vCPUs, summing to 54 s.", "r²SCAN single point (8 atoms, 540 k-points): 32 s on 16 vCPUs (Intel Xeon).", "r²SCAN relaxation, 2 runs (8 atoms): 28 s (540 k-points, 4 steps) and 33 s (240 k-points, 6 steps) on 16 vCPUs (Intel Xeon).", "r²SCAN single point with band energies (8 atoms, 270 k-points, bands at 341 k-points): 25 s on 16 vCPUs (Intel Xeon).", "Together these used 36 vCPU-minutes."]}}